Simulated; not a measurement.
{"formula": "Ti5Nb", "space_group": "Cmmm", "property": "relaxed structure and formation energy", "method": {"name": "r²SCAN", "program": "dft", "known_error": "On alloys and other crystals with few anions or none in our tests, it missed measured formation enthalpies by 0.05 eV per atom and volumes by 1.5% on average. Its competing phases and elements may have used any of our builds. Put on one zero, their energies agreed within 0.13 meV per atom in nine of ten, but about one magnetic run in fifty ended in another state."}, "notes": ["A learned potential took the relaxation's first steps, and DFT finished it. No distortion of lower symmetry was looked for, except any that an order of spins or orbitals brings, so the crystal may be unstable against one.", "The hull is built from a list of measured and predicted phases of these elements, in the same method. Most of those were relaxed by a learned potential and then loosely by DFT, which in a few left the potential's cell as it was.", "In our tests the cohesive energies of 22 transition metals missed by 0.4 eV per atom on average, and a compound carries its elements' errors in proportion.", "The states at the Fermi level are averaged over about 0.1 eV.", "A label such as Ti1 counts that element's sites, in the structure's order.", "The formation energy is relative to ω-Ti (lower in r²SCAN than its usual form) and bcc Nb."], "caution": "Some of these results are doubtful; see the notes after them.", "structure": {"cell": {"a": 4.631, "b": 13.7, "c": 3.349}, "sites": [["Ti", "2a", 0, 0, 0], ["Ti", "4i", 0, 0.3371, 0], ["Ti", "4j", 0, 0.169, 0.5], ["Nb", "2c", 0.5, 0, 0.5]], "relaxed_in": "r²SCAN", "before_relaxation": {"source": "a calculated one from the Alexandria database", "space_group": "Cmmm", "cell": {"a": 4.631, "b": 13.774, "c": 3.267}, "sites": [["Ti", "2a", 0, 0, 0], ["Ti", "4i", 0, 0.3452, 0], ["Ti", "4j", 0, 0.1748, 0.5], ["Nb", "2c", 0.5, 0, 0.5]]}}, "values": {"formation_energy_eV_per_atom": 0.07, "energy_above_hull_meV_per_atom": 70, "cohesive_energy_eV_per_atom": 4.91, "band_gap_eV": 0.0, "states_at_fermi_level_per_eV_per_atom": 1.25, "unenhanced_sommerfeld_coefficient_mJ_per_K2_per_mol_of_atoms": 2.95, "density_g_per_cm3": 5.19, "volume_Å3_per_atom": 17.71, "magnetic_order": "antiferromagnetic", "kind_of_order_is_decided_in_this_method": true, "net_moment_μB_per_formula_unit": 0.0, "dimensions_of_bonding": 3, "is_polar": false, "nearest_neighbours_Å": {"Ti–Nb": 2.79, "Ti–Ti": 2.85}, "neighbours": {"Ti1": "4 Nb at 2.86 Å and 10 Ti (4 at 2.86, 4 at 3.22 and 2 at 3.35 Å)", "Ti2": "2 Nb at 2.79 Å and 12 Ti (6 at 2.85 to 2.86 and 6 at 3.22 to 3.35 Å)", "Ti3": "12 Ti (8 at 2.85 to 2.86 and 4 at 3.21 to 3.35 Å) and 2 Nb at 3.27 Å", "Nb": "12 Ti (4 at 2.79, 4 at 2.86 and 4 at 3.27 Å) and 2 Nb at 3.35 Å"}, "lowest_mixture_of_other_formulas": [{"formula": "Ti", "share_of_atoms": 0.833}, {"formula": "Nb", "share_of_atoms": 0.167}], "energy_above_that_mixture_meV_per_atom": 70}, "notes_on_the_results": {"notes": ["Another structure of this formula, one from OQMD in space group P-62m, lies 3 meV per atom above the crystal, which counts as a tie, and has nearly the same volume.", "Only some starts reach its moments, and DFT often gives such a metal moments that the real one lacks, so this one's may not be real.", "In its magnetic order, a distortion shifts atoms by up to 0.02 Å, which is averaged out in the structure that is given."]}, "run_times": {"relaxation_and_ground_state": ["The learned potential PET-MAD, first guess at the structure, which DFT may not use (6 atoms): 16 s on 4 vCPUs (AMD EPYC).", "r²SCAN single point, 25 runs: from 11 s (6 atoms, 320 k-points, light settings) to 89 s (12 atoms, 160 k-points, spin-polarised, light settings) on 4 vCPUs (Intel Xeon), summing to 15 min.", "r²SCAN single point, 5 runs (12 atoms, spin-polarised): from 6 s (160 k-points, light settings) to 46 s (480 k-points) on 16 vCPUs, summing to 1.9 min.", "r²SCAN relaxation, 8 runs: from 7 s (6 atoms, 864 k-points, 6 steps) to 55 s (12 atoms, 200 k-points, spin-polarised, 8 steps) on 16 vCPUs, summing to 3.6 min.", "r²SCAN single point (6 atoms, 320 k-points, spin-polarised, light settings): 2.3 min on 4 vCPUs (Intel Xeon).", "r²SCAN single point with band energies (12 atoms, 480 k-points, bands at 175 k-points, spin-polarised): 26 s on 16 vCPUs (AMD EPYC).", "Together these used 2.7 vCPU-hours."]}}